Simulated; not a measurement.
{"formula": "La2BiSb", "space_group": "R-3m", "property": "optical response and colour of a metal", "method": {"name": "r²SCAN+rVV10", "program": "dft", "known_error": "In our tests on 21 metals, its reflectance near 633 nm missed the measured one by 4 percentage points in the median, but by 19 to 28 in copper, TiN and AuAl₂, and in an earlier test by 38 in VN."}, "notes": ["The spectrum is that of independent particles, without local fields or spin–orbit coupling. The free electrons' damping isn't calculated, but taken as 0.1 eV. The transitions between bands are smeared by 0.1 eV, and their lifetimes, which would smooth peaks and dips, are left out.", "A reflectance is a flat surface's at normal incidence, and the colour is that of its mirror reflection in daylight. They and ε are means over polarisations. The film is free-standing and has that mean ε, and the sunlight is AM1.5G. The sphere is far smaller than the wavelength, and a value for a range is a mean over photon energy. The dip is the lowest clear local minimum from 390 to 750 nm, and its place is only rough.", "r²SCAN+rVV10 misplaces the f levels of La, so the transitions from or to them are unreliable."], "caution": "Some of these results are doubtful; see the notes after them.", "values": {"unscreened_plasma_energy_of_free_electrons_eV": null, "polarisation_of_plasmon_and_onset": "none, as they are those of the mean ε", "lowest_plasmon_eV": null, "interband_onset_eV": null, "reflectance_percent": {"450 nm": 39, "550 nm": 37, "633 nm": 36, "650 nm": 36}, "permittivity_at_633_nm": {"ε1": 9.5, "ε2": 9.2}, "dip_in_reflectance": {"wavelength_nm": 650, "reflectance_percent": 36}, "interband_ε2": {"0.5 eV": 5.6, "0.75 eV": 12, "1 eV": 12, "1.25 eV": 13, "1.5 eV": 12, "2 eV": 9.3, "3 eV": 11, "5 eV": 10}, "colour_CIELAB": {"L*": 67, "a*": -1, "b*": -2, "C*": 2}, "sunlight_absorbed_by_an_opaque_piece_percent": 61, "daylight_through_a_10_nm_film_percent": 38, "width_of_hyperbolic_range_eV": 0.0, "absorption_of_a_small_sphere_in_water_um2_per_um3": {"400 to 700 nm": 11, "700 to 1350 nm": 4.8}, "mean_interband_ε2_from_800_to_2500_nm": 11}, "structure": {"cell": {"a": 4.651, "c": 22.792}, "sites": [["La", "6c", 0, 0, 0.2486], ["Bi", "3a", 0, 0, 0], ["Sb", "3b", 0, 0, 0.5]], "relaxed_in": "r²SCAN+rVV10", "starting_structure": "a calculated one from the Alexandria database"}, "ground_state": {"method": "r²SCAN+rVV10", "program": "dft", "energy_above_hull_meV_per_atom": 0, "magnetic_order": "none"}, "notes_on_the_results": {"notes": ["In this method it is a semimetal, whose few free carriers depend on how the Fermi level is smeared. Their plasma energy comes out about 1.1 eV, which is too rough to count as a value, and the plasmon gets none either.", "Up to 8 eV, the mean ε₂ of the transitions between bands has local peaks of 13 at 1.3 eV, 13 at 3.5 eV and 11 at 4.8 eV. It is already over 1 at 0.3 eV, the lowest energy that is looked at, so no onset is given.", "The absorption of a small sphere of it in water has no strong, clear peak between 0.5 and 5 eV, but rises to 47 μm² per μm³ by 5 eV. The sphere's plasmon needs ε₁ near −3.5 and a small ε₂.", "The remaining notes are on the crystal's structure and ground state.", "Spin–orbit coupling takes the ground state's density of states at the Fermi level from 0.08 to 0.14 per eV per atom."]}, "run_times": {"this_property": ["r²SCAN+rVV10 single point with independent-particle optics (4 atoms, 500 k-points, 63 empty bands, k·p interpolation between the k-points): 21 min on 4 vCPUs (AMD EPYC)."]}}